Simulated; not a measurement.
{"material": "amorphous Hf₅₈Si₂₄La₁₈ oxide", "family": "amorphous high-κ oxides", "design": {"base": "Hf", "second": "Si", "second_percent": 24, "third": "La", "third_percent": 18, "fourth": null, "fourth_percent": 0, "nitrogen": 0}, "nominal_atomic_percent": {"Hf": 19.93, "La": 6.19, "O": 65.64, "Si": 8.25}, "method": "The learned potential PET-MAD-S 1.6 cooled 6 melts of about 99 atoms (starting temperature 4200 to 4500 K) at 93 to 99 K/ps, with its pressure corrected to DFT's, to 45% of their starting temperature, and then to 300 K in a few ps. r²SCAN+rVV10 then relaxed each glass's atoms and volume at 0 K. Springs kept the hot anions from pairing. So fast a quench leaves more disorder than a real glass has, and the composition may really crystallise or unmix. VASP then calculated the cells in r²SCAN+rVV10 at one k-point, without spin. A cell counts as relaxed if no force is over 0.15 eV/Å. A learned potential proposes how the ions follow a strain or a field, and directions in which it slides are pinned. That can leave one cell's modulus a fifth too high. The moduli are Voigt's averages, an upper bound. Neighbours are counted within 1.32 times the cation's usual distance to its three nearest anions, and their means are over the cations. The mean bond length averages each kind of bond's median. The formation energy is from the elements' crystals and molecules, whose runs had their own cutoff and k-meshes, with no correction. The electrons' responses are plain r²SCAN's. The spectrum is of independent electrons on a finer mesh, with the empty bands raised by HSE06's shift. Tauc's line is fitted where α is 30,000 to 200,000 per cm, and no gap is given where it ends well below the cells' lowest transitions. The index is at 633 nm, from ε∞ in a finite field, with that spectrum's dispersion.", "check_against_measurements": {"summary": "Against measurements on dense films and bulk glasses of oxides and oxynitrides, this method's mean error, and its root-mean-square error in a change, were: density 1% low and 5% (45 cases); Young's modulus 18% low and 21% (29 cases); index 1% high and 3% (34 cases); dielectric constant κ 3% low and 37% (76 cases); Tauc gap 13% low and 23% (31 cases, and 1 with no value). Over amorphous materials of all sorts, they were 1% high and 2% for 50 bond lengths, and 1% high and 13% for 53 coordination numbers. No formation energy or thermal conductivity was compared.", "properties": {"density": {"bar": "met", "least_change_taken_as_resolved": "12%"}, "Young's modulus": {"bar": "missed, with an error in a change of 21% (23% among films), against a bar of 11% and 64% for predicting no change", "least_change_taken_as_resolved": "26%"}, "refractive index": {"bar": "missed, with an error in a change of 4.1% among films, against a bar of 3.5% and 19% for predicting no change", "least_change_taken_as_resolved": "7%"}, "dielectric constant κ": {"bar": "missed, with an error in a change of 37% (45% among films), against a bar of 15% and 90% for predicting no change", "least_change_taken_as_resolved": "57%"}, "Tauc gap": {"bar": "missed, with an error in a change of 23%, against a bar of 9% and 39% for predicting no change", "least_change_taken_as_resolved": "26%"}, "mean bond length": {"bar": "missed, with an error in a change of 2.7% among films, against a bar of 2% and 22% for predicting no change", "least_change_taken_as_resolved": "4%"}, "mean coordination number": {"bar": "missed, with an error in a change of 13% (15% among films), against a bar of 10% and 69% for predicting no change", "least_change_taken_as_resolved": "17%"}}}, "density_g_per_cm3": {"mean": 7.173, "standard_error": 0.09, "cells": 6}, "youngs_modulus_gpa": {"mean": 113.281, "standard_error": 6.706, "cells": 6}, "refractive_index": {"mean": 1.947, "standard_error": 0.016, "cells": 4}, "static_dielectric_constant": {"mean": 16.042, "standard_error": 1.077, "cells": 4}, "tauc_gap_ev": {"mean": 5.788, "standard_error": 0.049, "cells": 4}, "mean_coordination": {"mean": 5.912, "standard_error": 0.034, "cells": 6}, "mean_bond_length_angstrom": {"mean": 2.12, "standard_error": 0.003, "cells": 6}, "formation_energy_ev_per_atom": {"mean": -3.565, "standard_error": 0.008, "cells": 6}, "reuss_lower_bound_on_youngs_modulus_gpa": 97.644, "neighbours": {"Hf": {"O": {"number": 6.126, "median_distance_angstrom": 2.09}}, "La": {"O": {"number": 7.75, "median_distance_angstrom": 2.544}}, "O": {"Hf": {"number": 1.869, "median_distance_angstrom": 2.09}, "La": {"number": 0.715, "median_distance_angstrom": 2.544}, "Si": {"number": 0.508, "median_distance_angstrom": 1.633}}, "Si": {"O": {"number": 4.041, "median_distance_angstrom": 1.633}}}, "spectrum": {"note": "Near and below the gap it includes the defect states that so fast a quench leaves.", "photon_energy_ev": [4.8, 5.3, 5.8, 6.3, 6.8, 7.3, 7.8, 8.3, 8.8], "epsilon_2": [0.0, 0.0, 0.032, 0.369, 1.299, 2.493, 3.443, 4.123, 4.354]}, "notes_on_the_results": {"remarks": ["HSE06's highest filled and lowest empty levels at Γ, which may be a defect's, lie 5.71, 5.47, 5.55, 5.60 eV apart in the cells. It puts the six levels on each side of the gap 1.23 eV further apart, on average, than r²SCAN does.", "Tauc's line is fitted to the cells' mean r²SCAN spectrum of independent electrons, raised by that much, where α is 30,000 to 200,000 cm⁻¹. α first reaches 10,000 cm⁻¹ at 6.00 eV and 100,000 cm⁻¹ at 6.55 eV.", "The cells' own indices are 1.943, 1.992, 1.918, 1.932, and those cells' mean density is 7.165 g/cm³."]}, "run_times": ["melt and quench on the learned potential PET-MAD-S 1.6 (with VASP's single points, to correct its pressure), 6 runs (96 to 102 atoms): 6,900 to 11,826 s each on 4 vCPUs (AMD EPYC).", "r²SCAN+rVV10 relaxation in VASP, 6 runs (96 to 102 atoms): 470 to 3,016 s each on 16 vCPUs (AMD EPYC, Intel Xeon).", "r²SCAN response to a field in VASP, 4 runs (99 to 102 atoms): 1,252 to 2,500 s each on 16 vCPUs (AMD EPYC, Intel Xeon).", "r²SCAN+rVV10 force constants in VASP, 4 runs (99 to 102 atoms): 678 to 1,124 s each on 16 vCPUs (AMD EPYC, Intel Xeon).", "r²SCAN+rVV10 elastic constants in VASP, 6 runs (96 to 102 atoms): 1,005 to 2,796 s each on 16 vCPUs (AMD EPYC, Intel Xeon).", "HSE06 levels in VASP, 4 runs (99 to 102 atoms): 224 to 412 s each on 16 vCPUs (AMD EPYC, Intel Xeon).", "r²SCAN optical spectrum in VASP, 4 runs (99 to 102 atoms): 648 to 1,313 s each on 16 vCPUs (AMD EPYC, Intel Xeon)."]}